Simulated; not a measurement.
{"formula": "ZrTi2CuN", "space_group": "P4/mmm", "property": "magnetic ground state among collinear orders", "method": {"name": "r²SCAN", "program": "dft", "known_error": "On metals with no moment on V to Ni or in an f shell in our tests, it told rightly whether a magnet has a net moment or is an antiferromagnet in 4 of 7, gave moments to 7 of 18 that have no magnetic order, and made weak magnets' moments several times too large. Its competing phases and elements may have used any of our builds. Put on one zero, their energies agreed within 0.13 meV per atom in nine of ten, but about one magnetic run in fifty ended in another state."}, "notes": ["The moments are spins alone, and a site's is that within a sphere whose radius is about 0.4 of its atom's shortest bond."], "caution": "Some of these results are doubtful; see the notes after them.", "values": {"magnetic_order": "antiferromagnetic", "kind_of_order_is_decided_in_this_method": true, "net_moment_μB_per_formula_unit": 0.0, "site_moments_μB": {"Ti": [0.28, -0.28]}, "list_of_orders": [{"order": "the ground state's order (spins opposed in none of the Ti–Ti pairs at 2.88 Å, none of the bridged Ti–Ti pairs at 4.07 Å and all of the Ti–Ti pairs at 4.43 Å)", "energy_meV_per_magnetic_atom": -10.9}, {"order": "parallel spins", "energy_meV_per_magnetic_atom": 0}, {"order": "spins opposed in half of the Ti–Ti pairs at 2.88 Å, all of the bridged Ti–Ti pairs at 4.07 Å and all of the Ti–Ti pairs at 4.43 Å", "energy_meV_per_magnetic_atom": 0.4}]}, "structure": {"cell": {"a": 4.068, "c": 4.432}, "sites": [["Zr", "1a", 0, 0, 0], ["Ti", "2e", 0, 0.5, 0.5], ["Cu", "1c", 0.5, 0.5, 0], ["N", "1b", 0, 0, 0.5]], "relaxed_in": "r²SCAN", "starting_structure": "a calculated one from the Alexandria database"}, "ground_state": {"method": "r²SCAN", "program": "dft", "energy_above_hull_meV_per_atom": 91}, "notes_on_the_results": {"notes": ["By their coarse meshes of k-points, the list's energies can be several meV off.", "Spins are parallel out to 4.07 Å, and opposed in all of the Ti–Ti pairs at 4.43 Å and in all at 5.28 Å. The spins form alternating (001) layers, 4.4 Å apart. The pairs that N bridges at over 140° are Ti–N–Ti at 4.07 Å (180°), all parallel. DFT often gives a metal weak moments that the real one lacks, so this one's may not be real.", "This is the lowest state found from seven collinear starts. The list's distances and energies, per Ti, are from rougher runs with fewer k-points, on the structure relaxed from parallel spins. With the two compared states relaxed and with the full k-points, this state lies 9.7 meV per Ti below parallel spins. The list leaves out the state without moments, which lies at +3.3."]}}